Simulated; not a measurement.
{"formula": "Ti2Ni2IrCuAl2", "space_group": "P-4m2", "property": "Bader charges", "method": {"name": "r²SCAN, with Bader's analysis of the density", "program": "our DFT code", "known_error": "In our tests on over 100 crystals, our DFT code's and VASP's mean charges of an element differed by 0.01 e in the median, and by about 0.3 e at most, in perchlorates, where our DFT code's match a calculation with all the electrons."}, "notes": ["Sites are numbered by element in the order of the structure's list, and are given only where an element's atoms differ by 0.05 e or more.", "A Bader charge is not an oxidation state: in a salt it's usually smaller, and in an alloy it also counts how the atoms share the space.", "Our own script averages the atoms' charges, and gives any maximum of the density on a bond between two like atoms of a non-metal or metalloid to those atoms.", "Electrons between the atoms, as in an electride, count as an atom's unless the density has a maximum there.", "The values leave out spin–orbit coupling."], "caution": "The crystal's structure or ground state is in some doubt; see the notes after the results.", "values": {"mean_charges_e": {"Ti": 1.45, "Ni": -1.13, "Ir": -2.68, "Cu": -1.33, "Al": 1.69}, "charges_of_unlike_sites_e": {"Ni1": -0.94, "Ni2": -1.32}, "mean_basin_volumes_Å3": {"Ti": 9.3, "Ni": 15.8, "Ir": 24.9, "Cu": 16.9, "Al": 6.9}}, "structure": {"cell": {"a": 4.195, "c": 6.016}, "sites": [["Ti", "2g", 0, 0.5, 0.2532], ["Ni", "1a", 0, 0, 0], ["Ni", "1c", 0.5, 0.5, 0.5], ["Ir", "1b", 0.5, 0.5, 0], ["Cu", "1d", 0, 0, 0.5], ["Al", "2g", 0, 0.5, 0.7436]], "relaxed_in": "r²SCAN", "starting_structure": "a calculated one from the Open Quantum Materials Database"}, "ground_state": {"method": "r²SCAN", "program": "our DFT code", "energy_above_hull_meV_per_atom": 27, "magnetic_order": "antiferromagnetic", "kind_of_order_is_decided_in_this_method": false}, "notes_on_the_results": {"notes": ["The remaining notes are on the crystal's structure and ground state.", "The magnetic order is undecided, since the lowest states are too close to rank with confidence. DFT often gives a metal weak moments that the real one lacks, so this one's may not be real.", "In its magnetic order, a distortion shifts atoms by up to 0.01 Å, which is averaged out in the structure that is given."]}, "run_times": {"this_property": ["Our DFT code, r²SCAN single point with Bader charges (32 atoms, 256 k-points, spin-polarised): 3.4 min on 16 vCPUs (AMD EPYC)."]}}